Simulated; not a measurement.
{"formula": "NiCo3Se8", "space_group": "C2/m", "property": "barrier to an atom's migration", "of": {"atom": "Se", "mechanism": "vacancy", "path": "the easiest"}, "method": {"name": "r²SCAN+rVV10 in a supercell, on paths from nudged elastic bands in the learned potential PET-MAD", "program": "The DFT code, with UPET 0.3.1 and ASE 3.30 for the paths", "known_error": ""}, "notes": ["The barrier is the least energy, above the lowest form of one isolated vacancy, at which the hops that were found join into an endless path. The energy to make the vacancy, its binding to other defects, and zero-point motion are left out.", "The supercell has 48 atoms and repeats every 10.2 Å, with the crystal's lattice held. The vacancy is neutral, since the crystal is a metal.", "The potential's own figures and the size corrections come from structures that the learned potential PET-MAD relaxed and DFT didn't. The potential was trained on r²SCAN.", "Each energy has its own size correction, for the strain between the defect and its periodic copies, which the potential finds in a cell of 288 atoms.", "An element's sites are numbered in the order in which the structure lists them.", "The search follows a limited number of forms and hops, and can miss a lower path.", "Fixed settings of the search for hops, unless a run says otherwise: BFGS relaxes the defect's forms to 0.015 eV/Å or for 150 steps, whichever comes first. Each hop is first relaxed halfway along, in up to 5 of the roomiest ways past the atoms in between. Only hops that may bear on a barrier, and a few more, get a band, by one of those ways. Another way gets one only if its middle lies below that band's top, so a lower way can be missed. A band starts with 5 to 9 images between its ends, and has springs of 1 eV/Å² and the improved tangent. FIRE moves it to 0.3 eV/Å or for 25 steps, and then, with its top image climbing and looser limits for the others, to 0.04 eV/Å or for 80 steps. A band that passes a resting place is split there. A top image that hasn't settled is then moved on its own, by BFGS. A hop is given up if its ends relax to other places, if over 0.12 eV/Å is left on its top image, or if an atom jumps over 2.2 Å between images. In a larger cell BFGS relaxes each form and saddle to 0.01 eV/Å or for 110 steps, with a saddle kept from moving along its unstable mode, or along its band if none is found. It counts as lost there if its fastest atom's distance to one of its 4 nearest neighbours changes by over 0.3 Å. Any band still running 120 minutes into the search is stopped, and so is any relaxation at 180 minutes.", "Fixed settings of the denser bands in PET-MAD: up to 12 hops that still have no saddle, and may decide the easiest path or the barrier that was asked for, get such bands from two starts, and keep the lower. Those have 7 to 35 images between their ends, whatever number the run has set, and springs of 5 eV/Å². FIRE moves them whole for up to 250 steps, and only then do their top images climb, by BFGS. They are given up 220 minutes into the search, and in this potential the search's other two limits on time are 180 minutes longer than usual.", "Fixed settings of DFT's correction of a hop: it takes up to 10 quasi-Newton steps, which start from the potential's force constants and move no atom over 0.2 Å. They end once the next is predicted to change the energy by under 0.02 eV, or 0.06 after the last that is allowed, and that change is added. A saddle whose first forces reach 0.15 eV/Å (rms) is also tested by a step off it, if any step is left."], "caution": "Some of these results are doubtful; see the notes after them.", "structure": {"cell": {"a": 10.162, "b": 6.978, "c": 7.87, "beta": 129.92}, "sites": [["Ni", "2a", 0, 0, 0], ["Co", "2b", 0, 0.5, 0], ["Co", "4f", 0.25, 0.25, 0.5], ["Se", "4i", 0.0476, 0, 0.3382], ["Se", "4i", 0.4543, 0, 0.6647], ["Se", "8j", 0.2039, 0.2523, 0.1669]], "relaxed_in": "r²SCAN+rVV10", "starting_structure": "a calculated one from the Alexandria database"}, "values": {"barrier_eV": 1.43, "path_crosses_the_crystal": "along b", "hops_calculated_in_DFT": [{"between": "Se3 and Se1", "length_Å": 3.45, "direction": "along ⟨112⟩", "saddle_above_the_lowest_form_eV": 1.27}, {"between": "Se3 and Se3", "length_Å": 3.46, "direction": "along b", "saddle_above_the_lowest_form_eV": 1.28}, {"between": "Se1 and Se1", "length_Å": 3.25, "direction": "in the ac plane", "saddle_above_the_lowest_form_eV": 1.28}, {"between": "Se2 and Se2", "length_Å": 3.27, "direction": "in the ac plane", "saddle_above_the_lowest_form_eV": 1.41}, {"between": "Se3 and Se3", "length_Å": 3.52, "direction": "along b", "saddle_above_the_lowest_form_eV": 1.43}, {"between": "Se3 and Se2", "length_Å": 3.48, "direction": "along ⟨112⟩", "saddle_above_the_lowest_form_eV": 1.45}, {"between": "Se3 and Se2", "length_Å": 3.17, "saddle_above_the_lowest_form_eV": 1.46}, {"between": "Se3 and Se1", "length_Å": 3.52, "direction": "along ⟨112⟩", "saddle_above_the_lowest_form_eV": 1.47}, {"between": "Se3 and Se1", "length_Å": 3.31, "saddle_above_the_lowest_form_eV": 1.51}, {"between": "Se3 and Se2", "length_Å": 3.32, "saddle_above_the_lowest_form_eV": 1.51}, {"between": "Se3 and Se2", "length_Å": 3.49, "direction": "along ⟨112⟩", "saddle_above_the_lowest_form_eV": 1.51}, {"between": "Se2 and Se1", "length_Å": 3.49, "direction": "along b", "saddle_above_the_lowest_form_eV": 1.54}, {"between": "Se3 and Se3", "length_Å": 3.31, "saddle_above_the_lowest_form_eV": 1.56}], "energy_above_the_lowest_form_eV": {"Se3": 0.0, "Se2": 0.01, "Se1": 0.06}, "neighbours_of_the_moving_atom": {"at_the_limiting_saddle": "1 Ni at 2.28 Å and 2 Co at 2.43 to 2.61 Å", "nearest_other_atom_there": "Se at 2.75 Å", "nearest_Ni_there_had_they_not_moved": "1.99 Å", "nearest_Ni_when_it_is_on_its_lattice_site": "1 at 2.37 Å"}, "size_correction_in_the_barrier_eV": -0.04, "by_the_learned_potential_alone": {"barrier_eV": 1.35, "energies_along_the_limiting_hop_without_size_correction_eV": [0.0, 0.34, 1.03, 1.39, 1.35, 1.39, 1.06, 0.37, 0.0], "limiting_hop_bows_by_Å": 0.5}}, "ground_state": {"method": "r²SCAN+rVV10", "program": "dft", "energy_above_hull_meV_per_atom": 33, "magnetic_order": "none"}, "notes_on_the_results": {"notes": ["As the potential relaxes it, without DFT, the vacancy is lowest at Se3. It is 0.01 eV higher at Se2 and 0.02 eV higher at Se1.", "In the potential, and before any correction for the cell's size, the limiting hop has a resting place on the way, 0.05 eV below the saddle.", "On the potential's vacancy and saddle, r²SCAN+rVV10 found forces of 0.11 eV/Å (rms). Relaxing them in r²SCAN+rVV10 moved atoms by up to 0.14 Å. That took 1 step for the vacancy and 1 step for the saddle.", "Of 19 candidate hops, the potential has a finished band for 16. With no correction for the cell's size, it has the limiting hop's top at 1.39 eV. The lowest hops that this calculation left to the potential are one from Se2 to Se1, of 3.17 Å in the ac plane, with its top at 1.56 eV; one from Se3 to Se3, of 3.18 Å in the ac plane, at 1.76 eV; one from Se3 to Se1, of 3.19 Å, at 1.81 eV. Those with no finished band include one from Se3 to Se3, of 4.70 Å, whose roughly relaxed middle lies at 1.92 eV.", "By the potential alone, on structures that it relaxed and with its size corrections, joining hops into one network in the (2 0 −1) plane takes 0.07 eV more than its own easiest path.", "Joining hops into one network in all three directions takes 1.47 eV, by a calculation that rests partly on structures which only the potential relaxed.", "To the potential this lattice is squeezed, with a mean pressure of 1.2 GPa, which can shift its own values.", "In the supercell the potential has 1.39 eV for the saddle that limits its own easiest path, and on the same structures, with no atom moved, a second potential, PET-OMat, has 1.16 eV."]}, "run_times": {"this_property": ["The learned potential PET-MAD, relaxations and nudged elastic bands for a vacancy's hops, then single points of the smaller cell in PET-OMat (47 atoms, at least 16 paths, minima and saddles relaxed again with 287 atoms): 13 min on 16 vCPUs (AMD EPYC).", "The learned potential PET-MAD, finite-difference Hessian to precondition DFT's steps, 16 runs (47 atoms): 23 to 38 s each on 4 vCPUs (AMD EPYC), summing to 8.3 min.", "r²SCAN+rVV10 single point, 45 runs (47 atoms, 4×4×4 k-mesh): 39 s to 4.2 min each on 16 vCPUs, summing to 1.8 h.", "Together these used 32 vCPU-hours."]}}